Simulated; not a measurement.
{"formula": "La3Pd6Zn2", "space_group": "Im-3m", "property": "electric field gradients and quadrupole couplings", "method": {"name": "r²SCAN", "program": "our DFT code", "known_error": "In our tests on 74 crystals, none a known magnet or with a U, 83 quadrupole couplings lay typically 10% from the measured ones, but small ones can be far off, and in four salts with nearly degenerate d orbitals Fe's Mössbauer splittings were mostly 1.6 to 3 times too large."}, "notes": ["The gradients are for atoms at rest. Vzz is the tensor's principal value of largest size. A coupling is the size of eQVzz/h, for the isotope's tabulated quadrupole moment Q (Stone, IAEA, INDC(NDS)-0833, 2021).", "The gradient at Pd is what is left of large parts that cancel. In our repeats of gradients over 0.3 × 10²¹ V/m² that passed our other checks, our DFT code's and VASP's sizes differed by over a quarter at 3 of 36 sites of Pd and 12 of 55 of Pt.", "The gradients are those of the magnetic state, whose order, uneven filling of the orbitals or slight distortion can give a site a gradient or an asymmetry that the structure's symmetry forbids. Where it makes a site's atoms differ, the largest is given. An NQR line leaves out the hyperfine field of that order, which would split it."], "caution": "Some of these results are doubtful; see the notes after them.", "structure": {"cell": {"a": 9.66}, "sites": [["La", "12e", 0.3006, 0, 0], ["Pd", "24h", 0, 0.3309, 0.3309], ["Zn", "8c", 0.25, 0.25, 0.25]], "relaxed_in": "r²SCAN", "starting_structure": "a calculated one from the Alexandria database"}, "values": {"sites": {"La": {"Vzz_1e21_V_per_m2": 10.9, "asymmetry": 0.0, "Vzz_axis": "along ⟨100⟩", "isotope": "139La", "quadrupole_coupling_size_MHz": 54.4, "highest_NQR_line_MHz": 11.7}, "Pd": {"Vzz_1e21_V_per_m2": 13.4, "asymmetry": 0.71, "isotope": "105Pd", "quadrupole_coupling_size_MHz": 214, "highest_NQR_line_MHz": 59.3}, "Zn": {"Vzz_1e21_V_per_m2": 6.93, "asymmetry": 0.0, "isotope": "67Zn", "quadrupole_coupling_size_MHz": 20.5, "highest_NQR_line_MHz": 6.14}}}, "ground_state": {"method": "r²SCAN", "program": "our DFT code", "energy_above_hull_meV_per_atom": 36, "magnetic_order": "ferromagnetic", "kind_of_order_is_decided_in_this_method": false}, "notes_on_the_results": {"notes": ["Among the atoms of La, Vzz lies along 3 different directions.", "At Pd and Zn, a coarser mesh of k-points may change the gradient by up to a quarter, or by 0.04 × 10²¹ V/m² where it is small.", "The remaining notes are on the crystal's structure and ground state.", "DFT often gives a metal weak moments that the real one lacks, so this one's may not be real."]}, "run_times": {"this_property": ["Our DFT code, r²SCAN single point with electric field gradients, 2 runs (22 atoms, spin-polarised): 46 s (6×6×6 k-mesh) and 1.9 min (8×8×8 k-mesh) on 16 vCPUs (Intel Xeon)."]}}